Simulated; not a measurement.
{"material": "amorphous SiO₂/largely crystalline HfO₂ with an oxide layer of 50% Mo and 50% Ti", "family": "dipole layers between amorphous silica and largely crystalline hafnia", "design": {"dopant": "Mo", "codopant": "Ti", "share": 50}, "added_cations_1e14_per_cm2": {"Mo": 3.63, "Ti": 3.63}, "method": "Learned potentials made this structure. NEP89 quenched the two films, and PET-MAD relaxed them, and then, with every mass set to 25 u, melted the middle of the stack at 5000 K, held it at 3200 K for 4.5 ps, cooled it to 1400 K in 9 ps and then to 100 K, and relaxed it. r²SCAN at 500 eV (PAW, Γ point, dipole correction) then relaxed it for up to 12 steps, towards 0.12 eV/Å. Atoms tagged 0 stayed where the potentials put them, and those tagged 2 moved as one body. The undoped stacks' and crystalline oxides' values were calculated beforehand in the DFT code, with the same PAW files. A threshold shift is the vacuum step of a blank, which is the same stack with a layer of HfO₂, less this stack's.", "check_against_measurements": "This method missed its check: for six elements, differences between mean shifts were 0.32 V off, where 0.25 was allowed and predicting no change gives 0.44. That supports a large change's direction, and not its size. The other quantities are unchecked. No measured shift was compared for Mo. Measured with Ti alone, in other stacks: about +0.25 V for 1 nm of its oxide (Maeng et al., Applied Physics Letters 96, 082905, 2010).", "limits": "There is no silicon channel, gate metal or fixed charge, and the layer was put at the interface by hand. The potentials have no explicit long-range electrostatics. PET-MAD's energies favour large dipoles more than r²SCAN's do, so it probably exaggerates differences between layers. The slab's free faces can set its gap. The melt's height is fixed by an assumed volume for each oxide, which the added thickness mostly repeats.", "note": "This is one small glass. Its step scatters from glass to glass by 0.6 to 1.2 V, depending on the layer, so only the mean of many is a prediction. A state's shares are as the DFT code divides it among the atoms, and another division would give other shares.", "zero_of_the_shifts": "The blank only adds HfO₂ to HfO₂, which should shift nothing, yet its vacuum step lies 0.26 ± 0.05 V from that of the stack with no layer, for an unknown cause. So the zero of these shifts is unsure by about that much, and those from the blank were mostly more negative than the measured ones.", "threshold_shift_of_all_cells_V": {"mean": -0.268, "standard_error": 0.067, "cells": 127, "mean_from_the_stack_with_no_layer": -0.002}, "r2SCAN": {"vacuum_step_hafnia_less_silica_eV": -1.339, "slab_gap_eV": 2.169, "highest_filled_state_shares": {"O": 0.96, "Si": 0.0, "Hf": 0.04, "Mo": 0.0, "Ti": 0.0}, "lowest_empty_state_shares": {"O": 0.38, "Si": 0.0, "Hf": 0.01, "Mo": 0.58, "Ti": 0.02}, "threshold_shift_V": -0.246, "largest_force_left_eV_per_angstrom": 0.109, "dopants": {"Mo": {"effective_coordination_number": 4.04, "oxygen_bond_angstrom": 1.801, "share_of_its_oxygens_on_Si": 0.12, "share_of_its_oxygens_on_Hf": 0.47}, "Ti": {"effective_coordination_number": 4.6, "oxygen_bond_angstrom": 1.875, "share_of_its_oxygens_on_Si": 0.41, "share_of_its_oxygens_on_Hf": 0.35}}, "Si_O_Si_bridges": 43, "oxygens_on_one_Si": 10, "O_O_bonds": 0}, "structure_from_the_learned_potentials": {"cell_angstrom": [10.5, 10.5, 30.0], "elements": "O O Si O O O O Si O O O Si O O O Si O Si Si O O O O O O O Si O Si Si O O O Si O O Si O Si O Si O O O O Si O O Si O Si O O O O Si O O Si O O Si Si O O Si Si O Si Si O O O Hf O Hf O Hf Hf Hf Hf Hf O O O O O Hf O O O O O O O Hf O Hf O Hf O Hf O O Hf O Hf O Hf O O O Hf O O O O Hf O O O O O Hf O Hf Hf O O O Hf O Hf O O O O Hf O Hf O O O O O Mo Mo O O Mo O O Ti O O O O O O O O O Ti O O Ti Ti O Mo O O O", "tags": "0111011001111001111101001101100101010000011001100000110001111011000011011112221212222212111212112221222111221211112221221212112112111111222221211111111111111111111111111111", "positions_angstrom": [[8.967, 6.445, 8.331], [10.374, 9.993, 13.929], [0.764, 2.216, 11.277], [5.074, 6.721, 9.9], [9.405, 0.626, 8.217], [8.286, 5.328, 12.469], [9.146, 4.818, 10.331], [9.169, 3.607, 6.462], [5.308, 5.463, 5.503], [4.011, 5.301, 11.911], [7.872, 1.109, 13.331], [7.722, 6.863, 12.062], [3.865, 8.004, 11.782], [7.286, 8.563, 8.095], [1.901, 3.538, 7.744], [8.604, 7.443, 14.731], [8.512, 0.384, 10.804], [2.018, 4.295, 9.153], [9.644, 0.046, 9.702], [3.635, 0.176, 11.588], [4.008, 9.13, 7.584], [3.586, 4.725, 9.276], [6.119, 5.39, 7.936], [0.86, 5.498, 9.004], [1.484, 1.605, 12.597], [7.611, 2.881, 11.379], [3.455, 10.267, 8.579], [8.353, 7.925, 13.153], [2.925, 9.232, 11.289], [6.698, 5.622, 6.384], [3.082, 10.198, 5.422], [2.732, 9.341, 9.693], [2.336, 0.606, 7.755], [7.561, 1.284, 11.735], [7.866, 4.524, 6.037], [10.044, 3.081, 11.964], [9.377, 0.523, 6.59], [7.292, 7.122, 6.028], [1.704, 3.716, 6.141], [3.676, 7.601, 5.288], [1.979, 0.696, 6.161], [0.396, 0.929, 10.316], [6.125, 6.814, 12.305], [3.804, 6.419, 7.468], [4.608, 0.813, 9.102], [4.472, 3.808, 12.427], [6.111, 0.722, 11.364], [8.884, 2.026, 6.138], [8.414, 7.812, 9.005], [9.402, 3.874, 8.047], [4.685, 5.792, 8.659], [0.396, 0.261, 6.013], [1.628, 3.277, 10.373], [2.181, 1.666, 15.6], [2.661, 4.949, 5.578], [9.754, 5.168, 8.952], [0.123, 4.007, 5.78], [5.48, 1.49, 15.891], [8.493, 1.843, 14.629], [3.506, 3.276, 13.6], [7.933, 7.343, 10.522], [7.172, 8.71, 6.461], [8.752, 4.004, 11.621], [4.472, 2.713, 11.193], [8.358, 9.813, 6.092], [4.127, 9.036, 5.967], [3.829, 6.07, 5.885], [2.122, 2.226, 5.585], [4.746, 6.691, 11.492], [4.677, 1.148, 10.784], [5.762, 9.239, 5.795], [9.594, 8.925, 9.4], [9.92, 1.576, 19.712], [8.833, 3.353, 20.406], [9.319, 5.157, 19.22], [3.854, 9.442, 23.177], [0.353, 5.561, 24.657], [2.102, 1.605, 24.28], [2.422, 0.369, 20.619], [7.35, 4.198, 23.187], [5.687, 5.766, 20.268], [2.103, 6.858, 24.285], [9.093, 5.608, 22.705], [7.355, 8.006, 24.712], [9.09, 0.357, 22.694], [0.352, 8.004, 24.708], [4.033, 9.76, 21.06], [0.352, 4.195, 23.182], [3.553, 10.076, 16.687], [6.126, 9.479, 17.09], [0.309, 4.115, 21.063], [5.605, 8.328, 22.896], [5.075, 4.647, 18.711], [2.101, 5.607, 22.702], [2.341, 9.809, 18.903], [3.537, 6.123, 17.911], [7.35, 2.753, 24.71], [7.352, 9.444, 23.177], [9.099, 3.082, 22.893], [3.642, 3.228, 15.568], [9.102, 8.328, 22.893], [0.351, 9.443, 23.179], [7.347, 0.311, 24.651], [5.661, 1.273, 18.648], [5.813, 0.597, 20.707], [1.826, 7.223, 17.581], [9.098, 1.607, 24.279], [5.601, 3.081, 22.896], [0.959, 8.372, 18.974], [5.604, 5.61, 22.703], [2.1, 1.785, 19.178], [10.087, 1.884, 14.704], [1.868, 5.339, 20.645], [7.214, 4.405, 20.983], [3.854, 0.308, 24.65], [2.104, 3.078, 22.89], [0.353, 2.751, 24.703], [9.556, 1.456, 17.699], [5.6, 0.358, 22.692], [3.853, 8.002, 24.708], [3.78, 4.441, 21.05], [2.103, 8.328, 22.893], [7.22, 9.568, 20.989], [5.604, 6.857, 24.29], [2.376, 4.615, 18.835], [7.749, 8.398, 18.054], [5.6, 1.604, 24.28], [7.553, 6.231, 14.794], [10.247, 3.189, 17.023], [0.344, 0.31, 24.65], [3.768, 3.143, 19.298], [2.238, 9.76, 14.461], [9.015, 10.448, 20.497], [3.625, 2.402, 17.422], [2.603, 4.94, 16.16], [1.157, 7.104, 20.378], [7.349, 5.561, 24.667], [9.101, 6.858, 24.289], [3.849, 2.75, 24.709], [3.852, 4.194, 23.184], [2.099, 0.355, 22.697], [0.475, 9.84, 20.955], [3.852, 5.56, 24.659], [8.032, 0.056, 18.42], [4.108, 1.76, 20.735], [1.176, 5.929, 15.418], [6.405, 0.706, 17.115], [7.594, 5.087, 16.948], [6.77, 7.074, 19.162], [3.642, 8.741, 15.489], [4.918, 9.08, 14.468], [4.313, 7.352, 16.466], [2.33, 0.867, 17.477], [8.097, 1.103, 16.113], [8.384, 8.184, 16.178], [10.294, 5.736, 16.625], [5.254, 4.371, 15.728], [5.917, 4.051, 13.13], [10.268, 7.291, 14.61], [3.963, 6.773, 19.71], [1.499, 8.883, 11.971], [0.856, 4.879, 14.169], [0.936, 8.645, 13.69], [0.592, 0.3, 17.236], [8.223, 3.006, 18.46], [1.09, 0.957, 14.236], [6.695, 4.633, 14.688], [7.577, 1.635, 20.812], [9.094, 4.572, 17.573], [9.45, 8.664, 19.087], [2.26, 7.338, 14.711], [7.965, 3.338, 14.817]]}, "structure_after_r2SCAN": {"cell_angstrom": [10.5, 10.5, 30.0], "elements": "O O Si O O O O Si O O O Si O O O Si O Si Si O O O O O O O Si O Si Si O O O Si O O Si O Si O Si O O O O Si O O Si O Si O O O O Si O O Si O O Si Si O O Si Si O Si Si O O O Hf O Hf O Hf Hf Hf Hf Hf O O O O O Hf O O O O O O O Hf O Hf O Hf O Hf O O Hf O Hf O Hf O O O Hf O O O O Hf O O O O O Hf O Hf Hf O O O Hf O Hf O O O O Hf O Hf O O O O O Mo Mo O O Mo O O Ti O O O O O O O O O Ti O O Ti Ti O Mo O O O", "tags": "0111011001111001111101001101100101010000011001100000110001111011000011011112221212222212111212112221222111221211112221221212112112111111222221211111111111111111111111111111", "positions_angstrom": [[8.967, 6.445, 8.331], [10.308, 9.953, 13.913], [0.719, 2.223, 11.271], [5.039, 6.744, 9.89], [9.405, 0.626, 8.217], [8.21, 5.328, 12.441], [9.159, 4.823, 10.337], [9.169, 3.607, 6.462], [5.308, 5.463, 5.503], [3.93, 5.339, 11.878], [7.843, 1.069, 13.277], [7.654, 6.868, 12.034], [3.793, 8.026, 11.771], [7.286, 8.563, 8.095], [1.901, 3.538, 7.744], [8.558, 7.436, 14.674], [8.43, 0.375, 10.742], [2.013, 4.294, 9.151], [9.613, 0.041, 9.696], [3.564, 0.2, 11.564], [4.008, 9.13, 7.584], [3.584, 4.718, 9.269], [6.119, 5.39, 7.936], [0.86, 5.498, 9.004], [1.447, 1.593, 12.579], [7.582, 2.875, 11.338], [3.455, 10.267, 8.579], [8.298, 7.932, 13.109], [2.862, 9.253, 11.265], [6.698, 5.622, 6.384], [3.082, 10.198, 5.422], [2.706, 9.34, 9.67], [2.336, 0.606, 7.755], [7.509, 1.28, 11.694], [7.866, 4.524, 6.037], [9.999, 3.077, 11.968], [9.377, 0.523, 6.59], [7.292, 7.122, 6.028], [1.704, 3.716, 6.141], [3.676, 7.601, 5.288], [1.979, 0.696, 6.161], [0.342, 0.928, 10.335], [6.06, 6.841, 12.289], [3.804, 6.419, 7.468], [4.608, 0.813, 9.102], [4.392, 3.838, 12.363], [6.038, 0.743, 11.391], [8.884, 2.026, 6.138], [8.414, 7.812, 9.005], [9.402, 3.874, 8.047], [4.685, 5.792, 8.659], [0.396, 0.261, 6.013], [1.591, 3.277, 10.368], [2.161, 1.62, 15.525], [2.661, 4.949, 5.578], [9.754, 5.168, 8.952], [0.123, 4.007, 5.78], [5.407, 1.395, 15.786], [8.456, 1.824, 14.556], [3.424, 3.307, 13.533], [7.89, 7.34, 10.502], [7.172, 8.71, 6.461], [8.712, 4.004, 11.605], [4.405, 2.734, 11.142], [8.358, 9.813, 6.092], [4.127, 9.036, 5.967], [3.829, 6.07, 5.885], [2.122, 2.226, 5.585], [4.682, 6.724, 11.472], [4.626, 1.165, 10.771], [5.762, 9.239, 5.795], [9.589, 8.917, 9.415], [9.911, 1.528, 19.613], [8.847, 3.308, 20.326], [9.326, 5.117, 19.152], [3.876, 9.38, 23.072], [0.375, 5.499, 24.552], [2.124, 1.544, 24.176], [2.44, 0.324, 20.525], [7.372, 4.136, 23.082], [5.668, 5.706, 20.186], [2.125, 6.796, 24.18], [9.115, 5.547, 22.601], [7.377, 7.944, 24.607], [9.112, 0.296, 22.589], [0.374, 7.942, 24.603], [4.05, 9.713, 20.948], [0.374, 4.133, 23.078], [3.501, 10.02, 16.598], [6.082, 9.415, 17.03], [0.344, 4.049, 20.965], [5.627, 8.266, 22.792], [5.059, 4.619, 18.605], [2.123, 5.546, 22.597], [2.321, 9.772, 18.816], [3.505, 6.095, 17.841], [7.372, 2.691, 24.605], [7.374, 9.382, 23.073], [9.121, 3.02, 22.789], [3.608, 3.195, 15.488], [9.123, 8.266, 22.789], [0.373, 9.381, 23.074], [7.369, 0.249, 24.547], [5.633, 1.254, 18.542], [5.818, 0.549, 20.595], [1.793, 7.197, 17.523], [9.12, 1.546, 24.175], [5.622, 3.02, 22.791], [0.922, 8.337, 18.925], [5.626, 5.548, 22.599], [2.092, 1.75, 19.102], [10.049, 1.846, 14.663], [1.884, 5.307, 20.549], [7.219, 4.355, 20.876], [3.876, 0.246, 24.546], [2.126, 3.017, 22.786], [0.374, 2.69, 24.598], [9.508, 1.422, 17.608], [5.621, 0.297, 22.587], [3.875, 7.941, 24.603], [3.803, 4.38, 20.947], [2.124, 8.267, 22.788], [7.229, 9.518, 20.884], [5.626, 6.795, 24.185], [2.36, 4.565, 18.739], [7.703, 8.371, 17.981], [5.622, 1.542, 24.176], [7.472, 6.251, 14.754], [10.203, 3.151, 16.937], [0.366, 0.249, 24.545], [3.768, 3.095, 19.198], [2.191, 9.711, 14.389], [9.017, 10.402, 20.41], [3.598, 2.363, 17.329], [2.569, 4.913, 16.084], [1.094, 7.041, 20.301], [7.371, 5.5, 24.563], [9.123, 6.797, 24.185], [3.871, 2.689, 24.605], [3.874, 4.133, 23.08], [2.121, 0.294, 22.593], [0.492, 9.781, 20.848], [3.874, 5.499, 24.554], [7.999, 0.02, 18.317], [4.124, 1.712, 20.639], [1.134, 5.879, 15.352], [6.355, 0.651, 17.014], [7.581, 5.065, 16.879], [6.724, 7.039, 19.086], [3.595, 8.685, 15.403], [4.867, 9.025, 14.379], [4.273, 7.289, 16.362], [2.301, 0.823, 17.409], [8.029, 1.098, 16.028], [8.377, 8.193, 16.113], [10.271, 5.703, 16.564], [5.242, 4.296, 15.648], [5.849, 4.076, 13.039], [10.216, 7.236, 14.533], [3.909, 6.71, 19.654], [1.417, 8.904, 11.911], [0.805, 4.821, 14.11], [0.876, 8.614, 13.629], [0.558, 0.286, 17.155], [8.192, 2.969, 18.383], [1.048, 0.914, 14.196], [6.658, 4.619, 14.593], [7.58, 1.584, 20.721], [9.068, 4.525, 17.515], [9.422, 8.636, 18.999], [2.21, 7.292, 14.643], [7.938, 3.33, 14.692]]}, "run_times": ["melt and quench of 2 cells with the learned potential PET-MAD, 64 runs (172 atoms): 2,129 to 6,232 s each on 4 vCPUs (AMD EPYC, Intel Xeon).", "r²SCAN relaxation, 128 runs (172 atoms): 163 to 1,168 s each on 16 vCPUs (AMD EPYC, Intel Xeon).", "HSE06 single point, 4 runs (172 atoms): 788 to 1,011 s each on 16 vCPUs (AMD EPYC)."]}